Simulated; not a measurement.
{"formula": "BaRhPd2Ga4", "space_group": "R-3m", "property": "orbital make-up of the electronic states", "method": {"name": "r²SCAN, with Löwdin's projections of the states", "program": "our DFT code", "known_error": "In our tests on 61 crystals, our DFT code and VASP agreed within 0.05 eV on a centre and 1 point on a share nine times in ten, but another choice of orbitals often changes a share by 10 to 60% of itself, and typically moves a centre by 0.1 eV, or by 0.3 for an early metal's d and 0.7 for a metal's p."}, "notes": ["Our DFT code projects the states on free atoms' orbitals, made orthogonal by Löwdin's method, and our own script averages over energy, so counts and shares are approximate.", "A shell's centre is the mean energy of the middle 80% of its filled states, over all its element's atoms, and its marks are the means around their 10% and 90% points. Its count includes its share of the bonds, so a formally empty shell has one too.", "Energies are from the Fermi level, and states are counted down to −12 eV, or −17 for Ba 5p, Ga 4s and Ga 4p. A shell may have gaps between its marks, so its centre is a mean and needn't be a level. Weight in a distant band can pull a mark far out, and the centre too.", "Densities of states are of both spins, and are converged to about 5%, except beside narrow peaks and in dips. Those at the Fermi level are averaged over about 0.1 eV, so beside a steep edge they take in its tail.", "The rest of the states lies in shells that aren't named, such as most elements' outer s, or in no orbital, as between the atoms. Most metals' empty p shells aren't projected on, so their neighbours' counts and shares take in part of that weight.", "The empty d shell of Ba is projected on for the shares, and not for the counts.", "The d shell of Ba is wide enough to take in part of the neighbours' states, so its weight at the Fermi level can be too high.", "These states are calculated without spin–orbit coupling, which would split Ba 5p."], "structure": {"cell": {"a": 4.264, "c": 29.45}, "sites": [["Ba", "3a", 0, 0, 0], ["Rh", "3b", 0, 0, 0.5], ["Pd", "6c", 0, 0, 0.2258], ["Ga", "6c", 0, 0, 0.1357], ["Ga", "6c", 0, 0, 0.4114]], "relaxed_in": "r²SCAN", "starting_structure": "a calculated one from the Alexandria database"}, "values": {"filled_shells": {"Ba 5p": {"electrons_per_atom": 5.9, "centre_eV": -13.65, "lower_mark_eV": -13.9, "upper_mark_eV": -13.2}, "Rh 4d": {"electrons_per_atom": 8.4, "centre_eV": -2.76, "lower_mark_eV": -5.4, "upper_mark_eV": -1.1}, "Pd 4d": {"electrons_per_atom": 9.3, "centre_eV": -3.58, "lower_mark_eV": -5.4, "upper_mark_eV": -2.0}, "Ga 4s": {"electrons_per_atom": 1.2, "centre_eV": -6.54, "lower_mark_eV": -9.3, "upper_mark_eV": -1.7}, "Ga 4p": {"electrons_per_atom": 2.2, "centre_eV": -3.31, "lower_mark_eV": -8.0, "upper_mark_eV": -0.5}}, "states_at_the_fermi_level_per_eV_per_atom": 0.44, "mean_states_per_eV_per_atom_in_ranges_from_the_fermi_level": {"−1.5 to 0 eV": 0.49, "−0.3 to 0 eV": 0.49, "0 to 0.3 eV": 0.33, "0 to 1.5 eV": 0.38}, "shares_at_the_fermi_level_percent": {"Ga 4p": 41, "Rh 4d": 17, "Pd 4d": 15, "Ba 5d": 12, "Ga 4s": 9, "the rest": 7}, "states_at_the_fermi_level_per_eV_per_atom_of_its_element": {"Ba 5d": 0.42, "Rh 4d": 0.58, "Pd 4d": 0.27, "Ga 4s": 0.078, "Ga 4p": 0.36}}, "ground_state": {"method": "r²SCAN", "program": "our DFT code", "energy_above_hull_meV_per_atom": 53, "magnetic_order": "none"}, "notes_on_the_results": {"notes": ["Within 1.5 eV of the Fermi level the density of states, per eV and atom and averaged over about 0.1 eV, is highest (0.64) at −1.25 eV. Within 1.5 eV of the Fermi level it is lowest (0.29) at +0.30 eV."]}, "run_times": {"this_property": ["Our DFT code, r²SCAN single point with density of states, 2 runs (8 atoms, 10×10×10 k-mesh, 18×18×18 k-mesh for the density of states): 34 to 35 s each on 16 vCPUs (AMD EPYC).", "Of these, the runs added for the analysis of the shells (methods run: r²SCAN) used 9.1 vCPU-minutes.", "Of these, the runs added for the analysis of the Fermi level (methods run: r²SCAN) used 9.3 vCPU-minutes.", "A calculation may also rest on runs that weren't added for it."]}}